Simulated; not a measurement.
{"formula": "Ta2MnB2", "space_group": "P4/mbm", "property": "altermagnetism and spin splitting", "method": {"name": "r²SCAN", "program": "dft", "known_error": "Its classing of a given order agreed with a second analysis for all 137 antiferromagnets in our tests, so it is as sure as the calculated order and structure."}, "notes": ["The values leave out spin–orbit coupling.", "The remaining notes are on the crystal's structure and ground state.", "r²SCAN can give a metal moments that are too large, or that the real one lacks, and can choose the wrong order."], "values": {"is_altermagnet": false, "largest_spin_moment_within_a_sphere_μB": 1.36, "best_other_order_less_best_altermagnet_meV_per_magnetic_atom": -19}, "structure": {"cell": {"a": 5.821, "c": 3.304}, "sites": [["Ta", "4g", 0.18, 0.68, 0], ["Mn", "2b", 0, 0, 0.5], ["B", "4h", 0.3873, 0.8873, 0.5]], "relaxed_in": "r²SCAN", "starting_structure": "a calculated one, made by putting other elements into a structure from the Materials Project or the Crystallography Open Database and relaxing it with the learned potential PET-OMat"}, "ground_state": {"method": "r²SCAN", "program": "dft", "energy_above_hull_meV_per_atom": 10, "magnetic_order": "antiferromagnetic"}, "notes_on_the_results": {"notes": ["In the calculated order, spins are parallel out to 3.30 Å, and opposed in half of the Mn–Mn pairs at 4.12 Å and in half at 5.28 Å. The real crystal's pattern can be another.", "It isn't an altermagnet, since a translation takes one spin's atoms to the other's, which makes the two spins' bands the same at every k-point. Of the orders that were searched, the best altermagnet lies 19 meV per Mn higher. That compares the best order of each sort on the structure and k-points of the search's rougher runs, and so leaves out what each gains by relaxing."]}}